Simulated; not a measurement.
{"material": "amorphous Dy₂O₃ on 4H-SiC", "family": "amorphous insulators on GaN and silicon carbide", "design": {"channel": "4H-SiC", "host": "Dy", "guest": null, "share": 0.3, "nitrogen": 0}, "what": "one periodic stack of partly crystallised Dy₂O₃ and 4H-SiC(0001), with two interfaces", "formula": "Dy36C120H24O66Si120", "method": "Quenched from the melt with the learned potential PET-MAD, and partly relaxed in r²SCAN (our DFT code) with the channel's inner planes held. The barriers use this stack's line-up, HSE06 edges for the channel, and dielectric-dependent PBE0 edges for the vibrating glass. The channel is two mirrored halves, whose backs are capped with hydrogen and face each other across a gap.", "check_against_measurements": {"summary": "Barriers for holes were compared with 18 photoemission values from three groups, mostly of simple oxides on GaN. A change of insulator within one group's values was 0.63 eV off, against 1.03 eV for predicting no change, but among the metal oxides alone it was hardly better than predicting no change. Barriers for electrons failed the same check (1.6 eV off, no better than no change), and oxynitrides, the interface's own dipole and the other properties are unchecked.", "properties": {"barrier for holes": {"bar": "missed, with an error in a change of 0.63 eV, where 0.5 was allowed and predicting no change gives 1.03", "least_change_taken_as_resolved": "0.65 eV"}}, "failed": {"barrier for electrons": "an error in a change of 1.63 eV, against a bar of 0.50 and 1.60 for predicting no change"}}, "known_limit": "Against 12 measured cases on GaN and SiC, ten of this method's conduction edges were within about 0.8 eV, as often high as low. MgO's was about 3 eV too low, and that of an oxide of Al and Ti 1.5 eV too high. So a change in the barrier for electrons between insulators was no better than predicting none. Where our DFT code holds a lanthanide's 4f shell in the core, it uses pslibrary's PAW files with an added f projector. That projector was set by agreement with VASP, so a repeat in VASP isn't wholly independent.", "caveats": ["The learned potential treated Dy as Y. DFT has Dy with its 4f shell in the core, so the edges leave out any 4f levels.", "By our own rule, a cell is partly crystallised if its cations' strongest Bragg peak is over half a perfect crystal's. Glassy ones have 0.15 to 0.4 of it, and some lie between.", "The hybrid's gaps of these glasses can miss those of real films by about 2 eV either way. Silica's is 9.9 eV against a measured 8.9 (Afanas'ev and Stesmans, 2000), and MgO's barriers on GaN are 2.3 eV for holes and 0.1 for electrons, against a measured 1.2 and 2.8 (Supardan and colleagues, 2019)."], "caution": "Some of these results are doubtful; see the notes after them.", "quench_ps": 13.8, "partly_crystallised": true, "strongest_bragg_peak_of_the_cations": 0.612, "barriers_ev": {"electrons": 0.043, "holes": 2.229}, "r2scan_gap_at_one_k_point_ev": 2.006, "largest_force_left_ev_angstrom": 0.058, "structure_from_learned_potential": {"lattice_angstrom": [[9.228, 5.328, 0.0], [-9.228, 5.328, 0.0], [0.0, 0.0, 45.313]], "sites_fractional": [["Si", 0.0, 0.4967, 0.6056], ["Si", 0.164, 0.8329, 0.6061], ["Si", 0.9946, 0.9968, 0.6058], ["Si", 0.1683, 0.3305, 0.6054], ["Si", 0.3304, 0.6648, 0.605], ["Si", 0.3313, 0.1637, 0.6038], ["Si", 0.4972, 0.4962, 0.6038], ["Si", 0.6614, 0.8341, 0.6056], ["Si", 0.4947, 0.9997, 0.6055], ["Si", 0.6668, 0.3319, 0.6037], ["Si", 0.8324, 0.6664, 0.604], ["Si", 0.828, 0.1638, 0.6053], ["C", 0.1637, 0.6655, 0.5919], ["C", 0.3292, 0.9968, 0.5908], ["C", 0.1632, 0.1629, 0.5913], ["C", 0.3315, 0.4986, 0.5908], ["C", 0.4964, 0.8328, 0.5914], ["C", 0.4991, 0.331, 0.5902], ["C", 0.6645, 0.667, 0.5916], ["C", 0.8296, 0.9981, 0.5915], ["C", 0.6634, 0.1641, 0.5907], ["C", 0.8346, 0.4998, 0.5911], ["C", 0.9985, 0.833, 0.5912], ["C", 0.9991, 0.3304, 0.5919], ["Si", 0.166, 0.6665, 0.5497], ["Si", 0.3325, 0.9991, 0.5493], ["Si", 0.1656, 0.1658, 0.5494], ["Si", 0.3327, 0.4997, 0.5492], ["Si", 0.4995, 0.8334, 0.5495], ["Si", 0.4997, 0.3328, 0.5489], ["Si", 0.6663, 0.6672, 0.5494], ["Si", 0.8326, 0.9996, 0.5495], ["Si", 0.6659, 0.1659, 0.5492], ["Si", 0.834, 0.5001, 0.5492], ["Si", 0.0002, 0.8336, 0.5494], ["Si", 0.9999, 0.3329, 0.5497], ["C", 0.1667, 0.5, 0.5354], ["C", 0.3333, 0.8333, 0.5354], ["C", 0.1667, 1.0, 0.5354], ["C", 0.3333, 0.3333, 0.5354], ["C", 0.5, 0.6667, 0.5354], ["C", 0.5, 0.1667, 0.5354], ["C", 0.6667, 0.5, 0.5354], ["C", 0.8333, 0.8333, 0.5354], ["C", 0.6667, 1.0, 0.5354], ["C", 0.8333, 0.3333, 0.5354], ["C", 0.0, 0.6667, 0.5354], ["C", 0.0, 0.1667, 0.5354], ["Si", 0.1667, 0.5, 0.4936], ["Si", 0.3333, 0.8333, 0.4936], ["Si", 0.1667, 1.0, 0.4936], ["Si", 0.3333, 0.3333, 0.4936], ["Si", 0.5, 0.6667, 0.4936], ["Si", 0.5, 0.1667, 0.4936], ["Si", 0.6667, 0.5, 0.4936], ["Si", 0.8333, 0.8333, 0.4936], ["Si", 0.6667, 1.0, 0.4936], ["Si", 0.8333, 0.3333, 0.4936], ["Si", 0.0, 0.6667, 0.4936], ["Si", 0.0, 0.1667, 0.4936], ["C", 0.1667, 0.6667, 0.4797], ["C", 0.3333, 0.0, 0.4797], ["C", 0.1667, 0.1667, 0.4797], ["C", 0.3333, 0.5, 0.4797], ["C", 0.5, 0.8333, 0.4797], ["C", 0.5, 0.3333, 0.4797], ["C", 0.6667, 0.6667, 0.4797], ["C", 0.8333, 0.0, 0.4797], ["C", 0.6667, 0.1667, 0.4797], ["C", 0.8333, 0.5, 0.4797], ["C", 0.0, 0.8333, 0.4797], ["C", 0.0, 0.3333, 0.4797], ["Si", 0.1667, 0.6667, 0.4381], ["Si", 0.3333, 0.0, 0.4381], ["Si", 0.1667, 0.1667, 0.4381], ["Si", 0.3333, 0.5, 0.4381], ["Si", 0.5, 0.8333, 0.4381], ["Si", 0.5, 0.3333, 0.4381], ["Si", 0.6667, 0.6667, 0.4381], ["Si", 0.8333, 0.0, 0.4381], ["Si", 0.6667, 0.1667, 0.4381], ["Si", 0.8333, 0.5, 0.4381], ["Si", 0.0, 0.8333, 0.4381], ["Si", 0.0, 0.3333, 0.4381], ["C", 1.0, 0.5, 0.4243], ["C", 0.1667, 0.8333, 0.4243], ["C", 0.0, 0.0, 0.4243], ["C", 0.1667, 0.3333, 0.4243], ["C", 0.3333, 0.6667, 0.4243], ["C", 0.3333, 0.1667, 0.4243], ["C", 0.5, 0.5, 0.4243], ["C", 0.6667, 0.8333, 0.4243], ["C", 0.5, 1.0, 0.4243], ["C", 0.6667, 0.3333, 0.4243], ["C", 0.8333, 0.6667, 0.4243], ["C", 0.8333, 0.1667, 0.4243], ["Si", 1.0, 0.5, 0.3825], ["Si", 0.1667, 0.8333, 0.3825], ["Si", 0.0, 0.0, 0.3825], ["Si", 0.1667, 0.3333, 0.3825], ["Si", 0.3333, 0.6667, 0.3825], ["Si", 0.3333, 0.1667, 0.3825], ["Si", 0.5, 0.5, 0.3825], ["Si", 0.6667, 0.8333, 0.3825], ["Si", 0.5, 1.0, 0.3825], ["Si", 0.6667, 0.3333, 0.3825], ["Si", 0.8333, 0.6667, 0.3825], ["Si", 0.8333, 0.1667, 0.3825], ["C", 0.1667, 0.6667, 0.3686], ["C", 0.3333, 0.0, 0.3686], ["C", 0.1667, 0.1667, 0.3686], ["C", 0.3333, 0.5, 0.3686], ["C", 0.5, 0.8333, 0.3686], ["C", 0.5, 0.3333, 0.3686], ["C", 0.6667, 0.6667, 0.3686], ["C", 0.8333, 0.0, 0.3686], ["C", 0.6667, 0.1667, 0.3686], ["C", 0.8333, 0.5, 0.3686], ["C", 0.0, 0.8333, 0.3686], ["C", 0.0, 0.3333, 0.3686], ["H", 0.1667, 0.6667, 0.345], ["H", 0.3333, 0.0, 0.345], ["H", 0.1667, 0.1667, 0.345], ["H", 0.3333, 0.5, 0.345], ["H", 0.5, 0.8333, 0.345], ["H", 0.5, 0.3333, 0.345], ["H", 0.6667, 0.6667, 0.345], ["H", 0.8333, 0.0, 0.345], ["H", 0.6667, 0.1667, 0.345], ["H", 0.8333, 0.5, 0.345], ["H", 0.0, 0.8333, 0.345], ["H", 0.0, 0.3333, 0.345], ["Si", 0.0047, 0.5061, 0.0006], ["Si", 0.1736, 0.8387, 0.9994], ["Si", 0.0024, 0.0011, 0.9988], ["Si", 0.1684, 0.3358, 0.0031], ["Si", 0.3338, 0.6714, 0.0], ["Si", 0.3336, 0.1694, 0.9994], ["Si", 0.4984, 0.4994, 0.9985], ["Si", 0.6681, 0.8347, 0.9987], ["Si", 0.5072, 0.0059, 0.9995], ["Si", 0.6651, 0.3353, 0.9996], ["Si", 0.8361, 0.6662, 0.9986], ["Si", 0.8353, 0.172, 0.999], ["C", 0.1689, 0.671, 0.0146], ["C", 0.3383, 0.0049, 0.0137], ["C", 0.1666, 0.1676, 0.014], ["C", 0.3343, 0.5033, 0.014], ["C", 0.503, 0.8361, 0.0137], ["C", 0.499, 0.3351, 0.0138], ["C", 0.6678, 0.6673, 0.0127], ["C", 0.8352, 0.0031, 0.0125], ["C", 0.6707, 0.171, 0.0142], ["C", 0.8351, 0.5009, 0.0139], ["C", 0.0031, 0.8355, 0.0132], ["C", 0.0014, 0.3363, 0.0139], ["Si", 0.167, 0.6678, 0.0557], ["Si", 0.3345, 0.001, 0.0552], ["Si", 0.1666, 0.1666, 0.0558], ["Si", 0.3337, 0.5006, 0.0557], ["Si", 0.5007, 0.834, 0.0552], ["Si", 0.5, 0.3336, 0.0552], ["Si", 0.6669, 0.6667, 0.0547], ["Si", 0.8332, 0.0002, 0.0548], ["Si", 0.6673, 0.1673, 0.0554], ["Si", 0.8334, 0.5003, 0.0553], ["Si", 0.0004, 0.8335, 0.0549], ["Si", 0.9999, 0.3336, 0.0558], ["C", 0.1667, 0.5, 0.0693], ["C", 0.3333, 0.8333, 0.0693], ["C", 0.1667, 1.0, 0.0693], ["C", 0.3333, 0.3333, 0.0693], ["C", 0.5, 0.6667, 0.0693], ["C", 0.5, 0.1667, 0.0693], ["C", 0.6667, 0.5, 0.0693], ["C", 0.8333, 0.8333, 0.0693], ["C", 0.6667, 1.0, 0.0693], ["C", 0.8333, 0.3333, 0.0693], ["C", 0.0, 0.6667, 0.0693], ["C", 0.0, 0.1667, 0.0693], ["Si", 0.1667, 0.5, 0.1111], ["Si", 0.3333, 0.8333, 0.1111], ["Si", 0.1667, 1.0, 0.1111], ["Si", 0.3333, 0.3333, 0.1111], ["Si", 0.5, 0.6667, 0.1111], ["Si", 0.5, 0.1667, 0.1111], ["Si", 0.6667, 0.5, 0.1111], ["Si", 0.8333, 0.8333, 0.1111], ["Si", 0.6667, 1.0, 0.1111], ["Si", 0.8333, 0.3333, 0.1111], ["Si", 0.0, 0.6667, 0.1111], ["Si", 0.0, 0.1667, 0.1111], ["C", 0.1667, 0.6667, 0.125], ["C", 0.3333, 0.0, 0.125], ["C", 0.1667, 0.1667, 0.125], ["C", 0.3333, 0.5, 0.125], ["C", 0.5, 0.8333, 0.125], ["C", 0.5, 0.3333, 0.125], ["C", 0.6667, 0.6667, 0.125], ["C", 0.8333, 0.0, 0.125], ["C", 0.6667, 0.1667, 0.125], ["C", 0.8333, 0.5, 0.125], ["C", 0.0, 0.8333, 0.125], ["C", 0.0, 0.3333, 0.125], ["Si", 0.1667, 0.6667, 0.1667], ["Si", 0.3333, 0.0, 0.1667], ["Si", 0.1667, 0.1667, 0.1667], ["Si", 0.3333, 0.5, 0.1667], ["Si", 0.5, 0.8333, 0.1667], ["Si", 0.5, 0.3333, 0.1667], ["Si", 0.6667, 0.6667, 0.1667], ["Si", 0.8333, 0.0, 0.1667], ["Si", 0.6667, 0.1667, 0.1667], ["Si", 0.8333, 0.5, 0.1667], ["Si", 0.0, 0.8333, 0.1667], ["Si", 0.0, 0.3333, 0.1667], ["C", 1.0, 0.5, 0.1805], ["C", 0.1667, 0.8333, 0.1805], ["C", 0.0, 0.0, 0.1805], ["C", 0.1667, 0.3333, 0.1805], ["C", 0.3333, 0.6667, 0.1805], ["C", 0.3333, 0.1667, 0.1805], ["C", 0.5, 0.5, 0.1805], ["C", 0.6667, 0.8333, 0.1805], ["C", 0.5, 1.0, 0.1805], ["C", 0.6667, 0.3333, 0.1805], ["C", 0.8333, 0.6667, 0.1805], ["C", 0.8333, 0.1667, 0.1805], ["Si", 1.0, 0.5, 0.2223], ["Si", 0.1667, 0.8333, 0.2223], ["Si", 0.0, 0.0, 0.2223], ["Si", 0.1667, 0.3333, 0.2223], ["Si", 0.3333, 0.6667, 0.2223], ["Si", 0.3333, 0.1667, 0.2223], ["Si", 0.5, 0.5, 0.2223], ["Si", 0.6667, 0.8333, 0.2223], ["Si", 0.5, 1.0, 0.2223], ["Si", 0.6667, 0.3333, 0.2223], ["Si", 0.8333, 0.6667, 0.2223], ["Si", 0.8333, 0.1667, 0.2223], ["C", 0.1667, 0.6667, 0.2362], ["C", 0.3333, 0.0, 0.2362], ["C", 0.1667, 0.1667, 0.2362], ["C", 0.3333, 0.5, 0.2362], ["C", 0.5, 0.8333, 0.2362], ["C", 0.5, 0.3333, 0.2362], ["C", 0.6667, 0.6667, 0.2362], ["C", 0.8333, 0.0, 0.2362], ["C", 0.6667, 0.1667, 0.2362], ["C", 0.8333, 0.5, 0.2362], ["C", 0.0, 0.8333, 0.2362], ["C", 0.0, 0.3333, 0.2362], ["H", 0.1667, 0.6667, 0.2598], ["H", 0.3333, 0.0, 0.2598], ["H", 0.1667, 0.1667, 0.2598], ["H", 0.3333, 0.5, 0.2598], ["H", 0.5, 0.8333, 0.2598], ["H", 0.5, 0.3333, 0.2598], ["H", 0.6667, 0.6667, 0.2598], ["H", 0.8333, 0.0, 0.2598], ["H", 0.6667, 0.1667, 0.2598], ["H", 0.8333, 0.5, 0.2598], ["H", 0.0, 0.8333, 0.2598], ["H", 0.0, 0.3333, 0.2598], ["Dy", 0.8301, 0.369, 0.936], ["O", 0.4792, 0.4959, 0.9632], ["O", 0.7043, 0.9222, 0.85], ["O", 0.6573, 0.8411, 0.6426], ["Dy", 0.6113, 0.4985, 0.7362], ["O", 0.5923, 0.413, 0.8698], ["O", 0.6679, 0.8371, 0.9623], ["Dy", 0.1684, 0.0219, 0.6727], ["O", 0.6865, 0.3557, 0.7017], ["O", 0.3259, 0.6612, 0.641], ["Dy", 0.0858, 0.8159, 0.8614], ["O", 0.4904, 0.0038, 0.6414], ["O", 0.4719, 0.7843, 0.7933], ["Dy", 0.8905, 0.8218, 0.9294], ["Dy", 0.2567, 0.7673, 0.7981], ["O", 0.4218, 0.5453, 0.7494], ["O", 0.0936, 0.827, 0.9092], ["Dy", 0.1601, 0.0532, 0.8004], ["O", 0.9813, 0.5033, 0.8978], ["O", 0.7073, 0.1313, 0.7836], ["O", 0.9997, 0.488, 0.6428], ["Dy", 0.8363, 0.6196, 0.8039], ["O", 0.2851, 0.5866, 0.9077], ["O", 0.1604, 0.2842, 0.8846], ["O", 0.0147, 0.5083, 0.9646], ["O", 0.4701, 0.7792, 0.694], ["O", 0.6743, 0.338, 0.6396], ["O", 0.9609, 0.9105, 0.7036], ["O", 0.8248, 0.6256, 0.7544], ["O", 0.0094, 0.6296, 0.7], ["Dy", 0.0084, 0.3072, 0.6696], ["O", 0.652, 0.6608, 0.8096], ["O", 0.7249, 0.8902, 0.751], ["O", 0.1173, 0.0324, 0.8491], ["O", 0.1634, 0.8374, 0.6425], ["Dy", 0.5033, 0.3209, 0.6687], ["O", 0.5443, 0.0357, 0.722], ["O", 0.3057, 0.1513, 0.9052], ["O", 0.2366, 0.9114, 0.7036], ["Dy", 0.9383, 0.057, 0.7393], ["Dy", 0.1707, 0.4842, 0.8688], ["Dy", 0.4076, 0.524, 0.8025], ["Dy", 0.7104, 0.9076, 0.8007], ["O", 0.984, 0.9846, 0.6422], ["Dy", 0.5513, 0.2026, 0.8019], ["O", 0.1925, 0.4913, 0.6952], ["O", 0.3297, 0.6737, 0.9645], ["O", 0.1268, 0.0224, 0.7521], ["Dy", 0.9358, 0.293, 0.8001], ["O", 0.5545, 0.1347, 0.8473], ["O", 0.9513, 0.2963, 0.8483], ["O", 0.4913, 0.4847, 0.6397], ["Dy", 0.3578, 0.0218, 0.9338], ["O", 0.9214, 0.0357, 0.9101], ["O", 0.3502, 0.0084, 0.7853], ["O", 0.0095, 0.0042, 0.9629], ["O", 0.1759, 0.3278, 0.6417], ["Dy", 0.0405, 0.7822, 0.7354], ["O", 0.8394, 0.1879, 0.9627], ["Dy", 0.9517, 0.0976, 0.8637], ["O", 0.6605, 0.3363, 0.9643], ["Dy", 0.4796, 0.6506, 0.9338], ["Dy", 0.6972, 0.0163, 0.9298], ["O", 0.7329, 0.2021, 0.9028], ["O", 0.3925, 0.5159, 0.8508], ["O", 0.7897, 0.3973, 0.813], ["Dy", 0.7614, 0.3463, 0.864], ["Dy", 0.4073, 0.5697, 0.6739], ["O", 0.3338, 0.2164, 0.7009], ["Dy", 0.4993, 0.923, 0.8623], ["O", 0.9545, 0.0833, 0.7981], ["Dy", 0.1553, 0.1878, 0.9301], ["Dy", 0.3533, 0.2754, 0.8635], ["Dy", 0.6445, 0.637, 0.8621], ["Dy", 0.7357, 0.2307, 0.7364], ["O", 0.3331, 0.1625, 0.6398], ["O", 0.5235, 0.0177, 0.9639], ["O", 0.8437, 0.665, 0.9632], ["Dy", 0.1872, 0.4961, 0.7445], ["O", 0.0628, 0.7971, 0.8028], ["O", 0.1933, 0.8434, 0.9639], ["O", 0.8203, 0.1609, 0.6414], ["O", 0.6757, 0.731, 0.906], ["O", 0.1797, 0.4998, 0.7964], ["Dy", 0.1557, 0.6642, 0.9306], ["Dy", 0.4984, 0.8213, 0.7422], ["O", 0.8623, 0.669, 0.8526], ["O", 0.6262, 0.5806, 0.6908], ["Dy", 0.2219, 0.7279, 0.6781], ["O", 0.834, 0.6682, 0.6405], ["O", 0.3609, 0.2761, 0.8116], ["Dy", 0.7962, 0.8003, 0.671], ["O", 0.4713, 0.9108, 0.909], ["O", 0.233, 0.7196, 0.7488], ["O", 0.843, 0.1365, 0.7012], ["Dy", 0.8392, 0.51, 0.6703], ["O", 0.9756, 0.2983, 0.7501], ["Dy", 0.6282, 0.0049, 0.6744], ["O", 0.2634, 0.7668, 0.8485], ["O", 0.5617, 0.2891, 0.756], ["O", 0.316, 0.1636, 0.9639], ["Dy", 0.3638, 0.0884, 0.7364]]}, "structure_after_r2scan": {"lattice_angstrom": [[9.228, 5.328, 0.0], [-9.228, 5.328, 0.0], [0.0, 0.0, 45.313]], "sites_fractional": [["Si", 0.0018, 0.4991, 0.6054], ["Si", 0.1659, 0.835, 0.6061], ["Si", 0.9973, 0.9984, 0.6055], ["Si", 0.1699, 0.3315, 0.6053], ["Si", 0.3324, 0.6666, 0.605], ["Si", 0.3342, 0.1661, 0.6038], ["Si", 0.4987, 0.4984, 0.6037], ["Si", 0.6636, 0.836, 0.6056], ["Si", 0.4966, 0.0009, 0.6055], ["Si", 0.6691, 0.3335, 0.6039], ["Si", 0.8339, 0.6684, 0.6037], ["Si", 0.8307, 0.1657, 0.6053], ["C", 0.1658, 0.6674, 0.592], ["C", 0.3314, 0.9987, 0.5908], ["C", 0.1655, 0.1644, 0.5912], ["C", 0.3327, 0.5, 0.5908], ["C", 0.4982, 0.8341, 0.5914], ["C", 0.5014, 0.3333, 0.5904], ["C", 0.6659, 0.6686, 0.5915], ["C", 0.8319, 0.9998, 0.5915], ["C", 0.6654, 0.1657, 0.5909], ["C", 0.836, 0.5015, 0.5911], ["C", 0.0003, 0.8342, 0.591], ["C", 0.0008, 0.3323, 0.5919], ["Si", 0.1663, 0.6669, 0.5497], ["Si", 0.3328, 0.9993, 0.5494], ["Si", 0.166, 0.1659, 0.5494], ["Si", 0.3329, 0.4999, 0.5493], ["Si", 0.4998, 0.8336, 0.5496], ["Si", 0.5002, 0.333, 0.549], ["Si", 0.6664, 0.6674, 0.5494], ["Si", 0.8329, 0.9998, 0.5496], ["Si", 0.6661, 0.166, 0.5494], ["Si", 0.8342, 0.5003, 0.5493], ["Si", 0.0005, 0.8338, 0.5494], ["Si", 0.0002, 0.3331, 0.5497], ["C", 0.1667, 0.5, 0.5354], ["C", 0.3333, 0.8333, 0.5354], ["C", 0.1667, 1.0, 0.5354], ["C", 0.3333, 0.3333, 0.5354], ["C", 0.5, 0.6667, 0.5354], ["C", 0.5, 0.1667, 0.5354], ["C", 0.6667, 0.5, 0.5354], ["C", 0.8333, 0.8333, 0.5354], ["C", 0.6667, 1.0, 0.5354], ["C", 0.8333, 0.3333, 0.5354], ["C", 0.0, 0.6667, 0.5354], ["C", 0.0, 0.1667, 0.5354], ["Si", 0.1667, 0.5, 0.4936], ["Si", 0.3333, 0.8333, 0.4936], ["Si", 0.1667, 1.0, 0.4936], ["Si", 0.3333, 0.3333, 0.4936], ["Si", 0.5, 0.6667, 0.4936], ["Si", 0.5, 0.1667, 0.4936], ["Si", 0.6667, 0.5, 0.4936], ["Si", 0.8333, 0.8333, 0.4936], ["Si", 0.6667, 1.0, 0.4936], ["Si", 0.8333, 0.3333, 0.4936], ["Si", 0.0, 0.6667, 0.4936], ["Si", 0.0, 0.1667, 0.4936], ["C", 0.1667, 0.6667, 0.4797], ["C", 0.3333, 0.0, 0.4797], ["C", 0.1667, 0.1667, 0.4797], ["C", 0.3333, 0.5, 0.4797], ["C", 0.5, 0.8333, 0.4797], ["C", 0.5, 0.3333, 0.4797], ["C", 0.6667, 0.6667, 0.4797], ["C", 0.8333, 0.0, 0.4797], ["C", 0.6667, 0.1667, 0.4797], ["C", 0.8333, 0.5, 0.4797], ["C", 0.0, 0.8333, 0.4797], ["C", 0.0, 0.3333, 0.4797], ["Si", 0.1667, 0.6667, 0.4381], ["Si", 0.3333, 0.0, 0.4381], ["Si", 0.1667, 0.1667, 0.4381], ["Si", 0.3333, 0.5, 0.4381], ["Si", 0.5, 0.8333, 0.4381], ["Si", 0.5, 0.3333, 0.4381], ["Si", 0.6667, 0.6667, 0.4381], ["Si", 0.8333, 0.0, 0.4381], ["Si", 0.6667, 0.1667, 0.4381], ["Si", 0.8333, 0.5, 0.4381], ["Si", 0.0, 0.8333, 0.4381], ["Si", 0.0, 0.3333, 0.4381], ["C", 1.0, 0.5, 0.4243], ["C", 0.1667, 0.8333, 0.4243], ["C", 0.0, 0.0, 0.4243], ["C", 0.1667, 0.3333, 0.4243], ["C", 0.3333, 0.6667, 0.4243], ["C", 0.3333, 0.1667, 0.4243], ["C", 0.5, 0.5, 0.4243], ["C", 0.6667, 0.8333, 0.4243], ["C", 0.5, 1.0, 0.4243], ["C", 0.6667, 0.3333, 0.4243], ["C", 0.8333, 0.6667, 0.4243], ["C", 0.8333, 0.1667, 0.4243], ["Si", 1.0, 0.5, 0.3825], ["Si", 0.1667, 0.8333, 0.3825], ["Si", 0.0, 0.0, 0.3825], ["Si", 0.1667, 0.3333, 0.3825], ["Si", 0.3333, 0.6667, 0.3825], ["Si", 0.3333, 0.1667, 0.3825], ["Si", 0.5, 0.5, 0.3825], ["Si", 0.6667, 0.8333, 0.3825], ["Si", 0.5, 1.0, 0.3825], ["Si", 0.6667, 0.3333, 0.3825], ["Si", 0.8333, 0.6667, 0.3825], ["Si", 0.8333, 0.1667, 0.3825], ["C", 0.1667, 0.6667, 0.3686], ["C", 0.3333, 0.0, 0.3686], ["C", 0.1667, 0.1667, 0.3686], ["C", 0.3333, 0.5, 0.3686], ["C", 0.5, 0.8333, 0.3686], ["C", 0.5, 0.3333, 0.3686], ["C", 0.6667, 0.6667, 0.3686], ["C", 0.8333, 0.0, 0.3686], ["C", 0.6667, 0.1667, 0.3686], ["C", 0.8333, 0.5, 0.3686], ["C", 0.0, 0.8333, 0.3686], ["C", 0.0, 0.3333, 0.3686], ["H", 0.1667, 0.6667, 0.345], ["H", 0.3333, 0.0, 0.345], ["H", 0.1667, 0.1667, 0.345], ["H", 0.3333, 0.5, 0.345], ["H", 0.5, 0.8333, 0.345], ["H", 0.5, 0.3333, 0.345], ["H", 0.6667, 0.6667, 0.345], ["H", 0.8333, 0.0, 0.345], ["H", 0.6667, 0.1667, 0.345], ["H", 0.8333, 0.5, 0.345], ["H", 0.0, 0.8333, 0.345], ["H", 0.0, 0.3333, 0.345], ["Si", 0.9989, 0.5005, 0.0008], ["Si", 0.17, 0.8342, 0.9998], ["Si", 0.998, 0.9967, 0.998], ["Si", 0.167, 0.3345, 0.008], ["Si", 0.3295, 0.6693, 0.0], ["Si", 0.3334, 0.1659, 0.9982], ["Si", 0.4966, 0.4981, 0.9977], ["Si", 0.6644, 0.8305, 0.9989], ["Si", 0.5071, 0.0033, 0.9998], ["Si", 0.6624, 0.3333, 0.9998], ["Si", 0.834, 0.664, 0.9989], ["Si", 0.8317, 0.1646, 0.9989], ["C", 0.1642, 0.6661, 0.0145], ["C", 0.3365, 0.002, 0.0132], ["C", 0.1653, 0.165, 0.0128], ["C", 0.3332, 0.5024, 0.014], ["C", 0.4998, 0.8326, 0.0136], ["C", 0.4957, 0.3328, 0.0131], ["C", 0.6654, 0.6642, 0.0125], ["C", 0.8327, 0.9986, 0.0125], ["C", 0.6699, 0.1694, 0.0141], ["C", 0.832, 0.4984, 0.014], ["C", 0.0013, 0.8338, 0.013], ["C", 0.9981, 0.3316, 0.0138], ["Si", 0.1661, 0.6672, 0.0557], ["Si", 0.3346, 0.0007, 0.055], ["Si", 0.1664, 0.1655, 0.0559], ["Si", 0.3342, 0.5012, 0.0562], ["Si", 0.5, 0.8335, 0.0552], ["Si", 0.4995, 0.3332, 0.0549], ["Si", 0.6665, 0.6658, 0.0546], ["Si", 0.8325, 0.999, 0.0548], ["Si", 0.6671, 0.1669, 0.0553], ["Si", 0.833, 0.5002, 0.0553], ["Si", 0.9997, 0.8331, 0.0548], ["Si", 0.9987, 0.3328, 0.0563], ["C", 0.1667, 0.5, 0.0693], ["C", 0.3333, 0.8333, 0.0693], ["C", 0.1667, 1.0, 0.0693], ["C", 0.3333, 0.3333, 0.0693], ["C", 0.5, 0.6667, 0.0693], ["C", 0.5, 0.1667, 0.0693], ["C", 0.6667, 0.5, 0.0693], ["C", 0.8333, 0.8333, 0.0693], ["C", 0.6667, 1.0, 0.0693], ["C", 0.8333, 0.3333, 0.0693], ["C", 0.0, 0.6667, 0.0693], ["C", 0.0, 0.1667, 0.0693], ["Si", 0.1667, 0.5, 0.1111], ["Si", 0.3333, 0.8333, 0.1111], ["Si", 0.1667, 1.0, 0.1111], ["Si", 0.3333, 0.3333, 0.1111], ["Si", 0.5, 0.6667, 0.1111], ["Si", 0.5, 0.1667, 0.1111], ["Si", 0.6667, 0.5, 0.1111], ["Si", 0.8333, 0.8333, 0.1111], ["Si", 0.6667, 1.0, 0.1111], ["Si", 0.8333, 0.3333, 0.1111], ["Si", 0.0, 0.6667, 0.1111], ["Si", 0.0, 0.1667, 0.1111], ["C", 0.1667, 0.6667, 0.125], ["C", 0.3333, 0.0, 0.125], ["C", 0.1667, 0.1667, 0.125], ["C", 0.3333, 0.5, 0.125], ["C", 0.5, 0.8333, 0.125], ["C", 0.5, 0.3333, 0.125], ["C", 0.6667, 0.6667, 0.125], ["C", 0.8333, 0.0, 0.125], ["C", 0.6667, 0.1667, 0.125], ["C", 0.8333, 0.5, 0.125], ["C", 0.0, 0.8333, 0.125], ["C", 0.0, 0.3333, 0.125], ["Si", 0.1667, 0.6667, 0.1667], ["Si", 0.3333, 0.0, 0.1667], ["Si", 0.1667, 0.1667, 0.1667], ["Si", 0.3333, 0.5, 0.1667], ["Si", 0.5, 0.8333, 0.1667], ["Si", 0.5, 0.3333, 0.1667], ["Si", 0.6667, 0.6667, 0.1667], ["Si", 0.8333, 0.0, 0.1667], ["Si", 0.6667, 0.1667, 0.1667], ["Si", 0.8333, 0.5, 0.1667], ["Si", 0.0, 0.8333, 0.1667], ["Si", 0.0, 0.3333, 0.1667], ["C", 1.0, 0.5, 0.1805], ["C", 0.1667, 0.8333, 0.1805], ["C", 0.0, 0.0, 0.1805], ["C", 0.1667, 0.3333, 0.1805], ["C", 0.3333, 0.6667, 0.1805], ["C", 0.3333, 0.1667, 0.1805], ["C", 0.5, 0.5, 0.1805], ["C", 0.6667, 0.8333, 0.1805], ["C", 0.5, 1.0, 0.1805], ["C", 0.6667, 0.3333, 0.1805], ["C", 0.8333, 0.6667, 0.1805], ["C", 0.8333, 0.1667, 0.1805], ["Si", 1.0, 0.5, 0.2223], ["Si", 0.1667, 0.8333, 0.2223], ["Si", 0.0, 0.0, 0.2223], ["Si", 0.1667, 0.3333, 0.2223], ["Si", 0.3333, 0.6667, 0.2223], ["Si", 0.3333, 0.1667, 0.2223], ["Si", 0.5, 0.5, 0.2223], ["Si", 0.6667, 0.8333, 0.2223], ["Si", 0.5, 1.0, 0.2223], ["Si", 0.6667, 0.3333, 0.2223], ["Si", 0.8333, 0.6667, 0.2223], ["Si", 0.8333, 0.1667, 0.2223], ["C", 0.1667, 0.6667, 0.2362], ["C", 0.3333, 0.0, 0.2362], ["C", 0.1667, 0.1667, 0.2362], ["C", 0.3333, 0.5, 0.2362], ["C", 0.5, 0.8333, 0.2362], ["C", 0.5, 0.3333, 0.2362], ["C", 0.6667, 0.6667, 0.2362], ["C", 0.8333, 0.0, 0.2362], ["C", 0.6667, 0.1667, 0.2362], ["C", 0.8333, 0.5, 0.2362], ["C", 0.0, 0.8333, 0.2362], ["C", 0.0, 0.3333, 0.2362], ["H", 0.1667, 0.6667, 0.2598], ["H", 0.3333, 0.0, 0.2598], ["H", 0.1667, 0.1667, 0.2598], ["H", 0.3333, 0.5, 0.2598], ["H", 0.5, 0.8333, 0.2598], ["H", 0.5, 0.3333, 0.2598], ["H", 0.6667, 0.6667, 0.2598], ["H", 0.8333, 0.0, 0.2598], ["H", 0.6667, 0.1667, 0.2598], ["H", 0.8333, 0.5, 0.2598], ["H", 0.0, 0.8333, 0.2598], ["H", 0.0, 0.3333, 0.2598], ["Dy", 0.8106, 0.3396, 0.9369], ["O", 0.4716, 0.4991, 0.9625], ["O", 0.7182, 0.9556, 0.8496], ["O", 0.6606, 0.8439, 0.6426], ["Dy", 0.6279, 0.5125, 0.7358], ["O", 0.6237, 0.4501, 0.8715], ["O", 0.662, 0.8304, 0.9626], ["Dy", 0.1762, 0.0304, 0.6723], ["O", 0.6967, 0.3653, 0.7018], ["O", 0.3291, 0.664, 0.6411], ["Dy", 0.1215, 0.8603, 0.8642], ["O", 0.4923, 0.0034, 0.6415], ["O", 0.4877, 0.7975, 0.7916], ["Dy", 0.8905, 0.8132, 0.9294], ["Dy", 0.2794, 0.7927, 0.7987], ["O", 0.4369, 0.5569, 0.7495], ["O", 0.0957, 0.8287, 0.911], ["Dy", 0.1827, 0.0743, 0.799], ["O", 0.9393, 0.4957, 0.9019], ["O", 0.724, 0.1527, 0.7854], ["O", 0.0028, 0.4929, 0.6428], ["Dy", 0.858, 0.6475, 0.8049], ["O", 0.2646, 0.5826, 0.9076], ["O", 0.196, 0.2896, 0.884], ["O", 0.9982, 0.488, 0.9648], ["O", 0.4838, 0.7923, 0.6937], ["O", 0.6801, 0.3419, 0.64], ["O", 0.9712, 0.9232, 0.7039], ["O", 0.8365, 0.6422, 0.7552], ["O", 0.0194, 0.6451, 0.7003], ["Dy", 0.0176, 0.3202, 0.669], ["O", 0.673, 0.6885, 0.8101], ["O", 0.7411, 0.9171, 0.7509], ["O", 0.1435, 0.0583, 0.8469], ["O", 0.1657, 0.8413, 0.6427], ["Dy", 0.5112, 0.332, 0.6682], ["O", 0.558, 0.0498, 0.7219], ["O", 0.3197, 0.1186, 0.8999], ["O", 0.2507, 0.9252, 0.7036], ["Dy", 0.9538, 0.0739, 0.7378], ["Dy", 0.2042, 0.4815, 0.8667], ["Dy", 0.4311, 0.5482, 0.8017], ["Dy", 0.7237, 0.9304, 0.8006], ["O", 0.9892, 0.9871, 0.6419], ["Dy", 0.5703, 0.2284, 0.8011], ["O", 0.2039, 0.5045, 0.6955], ["O", 0.3189, 0.6677, 0.9644], ["O", 0.1443, 0.0444, 0.7512], ["Dy", 0.9541, 0.3148, 0.801], ["O", 0.5493, 0.1796, 0.8487], ["O", 0.9777, 0.3162, 0.8496], ["O", 0.4939, 0.4905, 0.6397], ["Dy", 0.3611, 0.9989, 0.9353], ["O", 0.9419, 0.0331, 0.9061], ["O", 0.3717, 0.0301, 0.7847], ["O", 0.0041, 0.9996, 0.9618], ["O", 0.1773, 0.3276, 0.6415], ["Dy", 0.0559, 0.7977, 0.7368], ["O", 0.8378, 0.1725, 0.9623], ["Dy", 0.9688, 0.108, 0.86], ["O", 0.6531, 0.3335, 0.9644], ["Dy", 0.4675, 0.6557, 0.933], ["Dy", 0.713, 0.9978, 0.9277], ["O", 0.7196, 0.1792, 0.8992], ["O", 0.4194, 0.5349, 0.8505], ["O", 0.814, 0.4242, 0.8151], ["Dy", 0.7798, 0.3695, 0.8657], ["Dy", 0.4186, 0.5827, 0.674], ["O", 0.3409, 0.2267, 0.7003], ["Dy", 0.5318, 0.9798, 0.8661], ["O", 0.9704, 0.1033, 0.8016], ["Dy", 0.169, 0.1601, 0.9246], ["Dy", 0.3956, 0.2825, 0.8619], ["Dy", 0.6651, 0.6676, 0.8623], ["Dy", 0.7504, 0.2434, 0.7362], ["O", 0.3404, 0.1686, 0.6398], ["O", 0.5285, 0.0149, 0.9642], ["O", 0.8433, 0.6622, 0.9634], ["Dy", 0.2044, 0.5112, 0.7448], ["O", 0.0812, 0.8175, 0.7967], ["O", 0.1871, 0.8338, 0.9641], ["O", 0.8268, 0.1651, 0.6416], ["O", 0.6786, 0.7573, 0.9065], ["O", 0.1998, 0.518, 0.7977], ["Dy", 0.1278, 0.6464, 0.9314], ["Dy", 0.5109, 0.8374, 0.7415], ["O", 0.8938, 0.7256, 0.8523], ["O", 0.6381, 0.5887, 0.6902], ["Dy", 0.2323, 0.7399, 0.6781], ["O", 0.8359, 0.6729, 0.6403], ["O", 0.388, 0.2992, 0.8105], ["Dy", 0.8067, 0.8108, 0.6704], ["O", 0.4827, 0.8952, 0.9104], ["O", 0.25, 0.7341, 0.7487], ["O", 0.8562, 0.1529, 0.7015], ["Dy", 0.8479, 0.5215, 0.6704], ["O", 0.9916, 0.3137, 0.7512], ["Dy", 0.6387, 0.0168, 0.6736], ["O", 0.3015, 0.8299, 0.8477], ["O", 0.5792, 0.3044, 0.7552], ["O", 0.3153, 0.1539, 0.9622], ["Dy", 0.3787, 0.105, 0.7354]]}, "definitions": "The barrier for holes is the channel's valence edge less the insulator's, and that for electrons is the insulator's conduction edge less the channel's. By our own rule, the glass's valence edge passes over one filled level for every 20 anions, which in oxides usually puts it 0.2 to 0.7 eV under the highest, and with nitrogen can put it further. Its conduction edge passes over up to as many empty levels that are spread over fewer than ten atoms.", "notes_on_the_results": {"caveats": ["Half or more of this design's stacks partly crystallised, so its mean barriers aren't those of a wholly amorphous insulator."]}, "run_times": ["r²SCAN and HSE06 on the channel's crystal in our DFT code (8 atoms): 8 s on 16 vCPUs (Intel Xeon).", "melt, quench and vibrations of the glass with PET-MAD, 6 runs (95 atoms): 777 to 1,627 s each on 4 vCPUs (Intel Xeon).", "r²SCAN relaxation of the glass in our DFT code, 6 runs (95 atoms): 201 to 545 s each on 16 vCPUs (AMD EPYC, Intel Xeon).", "levels of the glass in our DFT code, once with HSE06 and twice with dielectric-dependent PBE0, 6 runs (95 atoms): 200 to 329 s each on 16 vCPUs (AMD EPYC).", "melt and quench of the insulator on the channel with PET-MAD, 10 runs (270 atoms): 883 to 2,209 s each on 16 vCPUs (AMD EPYC, Intel Xeon).", "r²SCAN relaxation of the stack in our DFT code, 10 runs (366 atoms): 248 to 1,068 s each on 16 vCPUs (AMD EPYC, Intel Xeon)."]}